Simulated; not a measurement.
{"formula": "CoGa2O4", "space_group": "Imma", "property": "the electronic and static permittivities, Born charges and optical vibrations at Γ", "method": {"name": "the dielectric response, starting from the crystal as relaxed in PBE0", "program": "our DFT code", "run_in": "PBE0", "as_run": ["Our DFT code calculated the response to a field and the vibrations at Γ by perturbation theory in PBE0, for the relaxed crystal, in its magnetic order. The force constants come from a coarser k-mesh than usual, on which soft polar vibrations come out too soft."], "by_quantity": ["birefringence: PBE0, of the electrons alone, at long wavelengths; in size", "refractive index: PBE0, of the electrons alone, at long wavelengths"], "in_general": "Perturbation theory gives the electronic permittivity and, except in most magnets, the Born charges. Where it can't take the ground state's functional, another stands in. Harmonic vibrations give the ions' part. Against measurements, r²SCAN's electronic permittivity was typically 5% off (HSE06's 2%), at worst 31% high or 66% low, and the top frequency 3%. Across 120 crystals, r²SCAN's static permittivity was typically 4% off below 20, and 21% above. Our DFT code gives the electrons' response and force constants. A repeat uses VASP. Our own scripts take slopes where runs give only forces or Berry phases, impose symmetry and sum rules, find the modes, and apply Gonze and Lee's formulas.", "caveats": ["The real crystal is a cubic spinel with somewhat over half its Co on octahedral sites, mixed with Ga, and the rest on tetrahedral ones. This is an ordered model with all of it on octahedral sites, in Imma, whose a and b axes lie at 45° to the cube's."]}, "notes": ["Our DFT code calculated the response to a field and the vibrations at Γ by perturbation theory in PBE0, for the relaxed crystal, in its magnetic order. The force constants come from a coarser k-mesh than usual, on which soft polar vibrations come out too soft."], "structure": {"cell": {"a": 5.79, "b": 5.928, "c": 8.348}, "sites": [["Co", "4c", 0.25, 0.25, 0.25], ["Ga", "4a", 0, 0, 0], ["Ga", "4e", 0, 0.25, 0.6347], ["O", "8h", 0, 0.0047, 0.235], ["O", "8i", 0.235, 0.25, 0.9977]], "relaxed_in": "PBE0", "starting_structure": "a calculated one from the Alexandria database"}, "values": {"electronic_permittivity": 3.88, "static_permittivity": 10.4, "refractive_index": 1.97, "birefringence": 0.019, "lowest_optical_vibration_at_Γ_in_cm⁻¹": 140, "highest_vibration_at_Γ_without_the_longitudinal_shift_in_cm⁻¹": 726, "highest_vibration_at_Γ_with_the_longitudinal_shift_in_cm⁻¹": 726}, "notes_on_the_results": {"notes": ["Electronic permittivity ε∞, with the ions held: 3.86 along a, 3.93 along b and 3.86 along c, with a mean of 3.88. Well below the gap and above the vibrations, the mean gives a refractive index of 1.970, and the birefringence is 0.019.", "Born charges in e, as means over directions: Co +2.08 (principal values +1.86, +2.16 and +2.21), Ga1 +3.28, Ga2 +3.06, O1 −2.07 (principal values −2.49, −1.92 and −1.79), O2 −2.14 (principal values −2.64, −1.96 and −1.81).", "Static permittivity, with the ions free and the cell held: 11.2 along a, 10.5 along b and 9.45 along c, with a mean of 10.4. Of the 6.51 that the ions add to the mean, 1.57 comes from the vibration at 373 cm⁻¹ (kinetic energy 65% O and 30% Co), 1.30 from that at 398 cm⁻¹ (72% O, 15% Ga and 13% Co) and 1.25 from that at 388 cm⁻¹ (60% O and 39% Ga). The lowest vibration that adds 0.1 or more is at 152 cm⁻¹ (67% Ga and 25% Co), and adds 0.13. The polar vibrations' mean frequency, weighted by what each adds and taken over inverse squares, is 336 cm⁻¹. That leaves out those under 152 cm⁻¹, which together add only 0.06.", "Optical vibrations at Γ, without the longitudinal shift, run from 140 to 726 cm⁻¹, and number 39. The lowest one's kinetic energy is 72% Co and 22% Ga, and the highest one's 100% O. With the field that a long polar wave brings, the polar vibrations reach 723 cm⁻¹ at most, so the highest frequency is still the 726 of one that isn't polar."]}, "run_times": {"this_calculation": ["Our DFT code, PBE0 DFPT Γ-point phonons with their ground state (28 atoms, 18 k-points, spin-polarised): 61 min on 32 vCPUs (AMD EPYC).", "Our DFT code, PBE0 single point (28 atoms, 36 k-points, spin-polarised): 7.3 min on 16 vCPUs (AMD EPYC).", "Our DFT code, PBE0 DFPT permittivity and Born charges with their ground state (28 atoms, 36 k-points, spin-polarised): 21 min on 32 vCPUs (AMD EPYC).", "Together these used 46 vCPU-hours."]}}